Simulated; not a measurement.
{"reaction": "Ni(CO)3(PMe3) → Ni(CO)3 + PMe3", "what": "Loss of PMe3 from tricarbonyl(trimethylphosphine)nickel as a neutral molecule, in the gas", "ligands": {"CO": "carbonyl", "PMe3": "trimethylphosphine"}, "about": "Each species is calculated as one uncharged molecule in vacuum, in its lowest form found, whatever its form in a real solid, liquid or vapour. Molecules are chosen to fill series, and some have never been made.", "series": ["Loss of L from Ni(CO)3L as a neutral molecule, in the gas"], "method": {"program": "The DFT code, in Gaussian basis sets, with all electrons and scalar relativity (X2C).", "structures": "Shapes, conformers and spins were searched with the learned potential OrbMol-v2. The lowest few of each spin were then relaxed in PBE0-D3(BJ), which also gave the harmonic vibrations. That used x2c-TZVPPall on C and H, and the energies' basis on other atoms.", "energies": "Single points on those structures, each with a search for lower electronic states, in x2c-TZVPPall (quadruple zeta from K on) with added diffuse functions, and with no counterpoise correction. Open shells are unrestricted, and so is a singlet where that lowers it. Each species has the spin that is lowest in ωB97M-V, which is the main method. ωB97M(2) is a double hybrid.", "CCSD(T)": "On restricted Hartree–Fock orbitals, in x2c-TZVPPall, plus MP2's change on going to x2c-QZVPPall with added diffuse functions. Hf to Hg instead have cc-pwCVTZ-PP and cc-pwCVQZ-PP, with core potentials. The valence is correlated, with any shells just under it, and the rest is frozen. It isn't extrapolated to a complete basis.", "thermal_terms": "An ideal gas at 1 bar, of rigid rotors with PBE0-D3(BJ)'s unscaled harmonic vibrations. The entropy of modes under about 100 cm⁻¹ is damped by Grimme's formula. Only one conformer counts, so entropies and free energies of floppy molecules are rough. All the methods share these terms, and the spin–orbit shift.", "charges_and_bond_orders": "Intrinsic charges and spin populations come from the DFT code's own form of intrinsic atomic orbitals, and bond orders are Wiberg–Mayer indices in similar orbitals.", "spin_orbit_coupling": "Only degenerate radicals' first-order lowering is counted, from their PBE0 orbitals, or for a free atom from the DFT code's built-in PBE atom."}, "check_against_measurements": "On 25 measured binding enthalpies of neutral ligands (mostly CO on transition metals, and amines and ethers on group 13), ωB97M-V is off by a mean of 13 kJ/mol (12%), and misses the marks that were set beforehand. Its changes between like molecules are 52% off, and 23 of the 27 clear ones have the right sign. The other methods' mean errors are PBE0-D3(BJ) 14% (a miss), r²SCAN-D4 17% (a miss), ωB97M(2) 27% (a miss), CCSD(T) 9.9% on 18. CCSD(T)'s leaves out 2 cases with a free Cu atom or opposed spins, withheld by a rule made after this check showed that such values can be far off.", "check_of_the_search": "Of 139 random reactions that were searched again, with 2.5 times the effort and other random starts, 0 of 263 species and 2 of 32 saddles came out over 4 kJ/mol lower. The largest fall in a barrier was 41 kJ/mol (13%). The reaction enthalpies moved by a mean of 0.1 kJ/mol (0.04%). That leaves out 1 whose repeat hadn't ended.", "doubts": ["Some of these results are doubtful; see the notes after them."], "products_less_reactants": {"enthalpy_at_298_K_kJ_per_mol": {"ωB97M-V": 125.1, "PBE0-D3(BJ)": 140.5, "r²SCAN-D4": 159.0, "ωB97M(2)": 183.7, "CCSD(T)": 151.6}, "agreement": "The 5 values agree on its sign. They span 59 kJ/mol, or 47% of ωB97M-V's.", "its_parts_kJ_per_mol": {"ωB97M-V electronic energy": 132.6, "spin–orbit shift": 0.0, "PBE0-D3(BJ) zero-point energy": -7.3, "heating to 298 K": -0.3}, "PBE0-D3(BJ)_entropy_at_298_K_J_per_mol_K": 165, "ωB97M-V_Gibbs_energy_at_1_bar_kJ_per_mol": {"298 K": 76, "500 K": 40, "700 K": 4}, "D3(BJ)_dispersion's_part_of_PBE0's_value_kJ_per_mol": 21.8}, "the_broken_bond_in_PBE0-D3(BJ)": {"ligand": "PMe3", "distances_Å": {"Ni–P": 2.198}, "bond_order": 0.3, "relaxed_force_constant_N_per_m": 136, "ligand's_intrinsic_charge_e": 0.17, "ligand's_Bader_charge_e": 0.24, "electronic_energy_to_part_the_unrelaxed_fragments_kJ_per_mol": 182, "their_relaxation_afterwards_kJ_per_mol": {"the rest": -32, "the ligand": -3}}, "repeat_with_ωB97M-V's_structures": {"reaction": {"enthalpy_at_298_K_kJ_per_mol": {"ωB97M-V": 125.7, "PBE0-D3(BJ)": 140.5, "r²SCAN-D4": 158.7, "ωB97M(2)": 184.2}, "change_from_the_first_kJ_per_mol": {"ωB97M-V electronic energy": 0.2, "zero-point energy": 0.4}}}, "ceilings_on_the_rate": {"method": "A rough ceiling, as no path was searched: the equilibrium constant, times the rate at which the two products would rejoin if every collision of hard spheres 5 Å across did so, and at most kT/h. A barrier to rejoining, a change of spin or the need to line up makes the real rate lower, perhaps by powers of ten. It's the forward rate alone, in the high-pressure limit, so a small molecule at a reactor's pressure can be far slower, and a surface far faster. The rates aren't checked against measurements, and an error of 10 kJ/mol changes one 8-fold at 300 °C. The methods share their entropies, whose error can be tenfold too, and isn't in the spread.", "200 °C": {"log10_of_the_rate_per_s": {"ωB97M-V": 4.8, "PBE0-D3(BJ)": 3.1, "r²SCAN-D4": 1.1, "ωB97M(2)": -1.7, "CCSD(T)": 1.9}, "spread_across_methods_in_powers_of_ten": 6.5, "in_ωB97M-V": {"set_by": "the products' parting", "ΔH_kJ_per_mol": 123, "log10_of_the_prefactor_of_exp(−ΔH/RT)_per_s": 18.4}}, "300 °C": {"log10_of_the_rate_per_s": {"ωB97M-V": 7.2, "PBE0-D3(BJ)": 5.8, "r²SCAN-D4": 4.2, "ωB97M(2)": 1.9, "CCSD(T)": 4.8}, "spread_across_methods_in_powers_of_ten": 5.3, "in_ωB97M-V": {"set_by": "the products' parting", "ΔH_kJ_per_mol": 121, "log10_of_the_prefactor_of_exp(−ΔH/RT)_per_s": 18.3}}, "400 °C": {"log10_of_the_rate_per_s": {"ωB97M-V": 9.0, "PBE0-D3(BJ)": 7.8, "r²SCAN-D4": 6.3, "ωB97M(2)": 4.4, "CCSD(T)": 6.9}, "spread_across_methods_in_powers_of_ten": 4.6, "in_ωB97M-V": {"set_by": "the products' parting", "ΔH_kJ_per_mol": 120, "log10_of_the_prefactor_of_exp(−ΔH/RT)_per_s": 18.3}}}, "species": [{"species": "Ni(CO)3(PMe3)", "name": "tricarbonyl(trimethylphosphine)nickel", "formula": "C6H9NiO3P", "spin": "singlet", "starts_relaxed": {"by the learned potential": 24, "by DFT, until clearly higher": 3}, "in_PBE0-D3(BJ)": {"bonds_to_the_centre": [{"ligand": "CO", "count": 3, "distances_Å": {"Ni–C": 1.78}, "bond_order": 0.67, "relaxed_force_constant_N_per_m": 255, "ligand's_intrinsic_charge_e": -0.26}, {"ligand": "PMe3", "count": 1, "distances_Å": {"Ni–P": 2.198}, "bond_order": 0.3, "relaxed_force_constant_N_per_m": 136, "ligand's_intrinsic_charge_e": 0.17}], "angles_degrees": {"C–Ni–C": [113], "C–Ni–P": [106]}, "centre's_charge_e": {"intrinsic": 0.6, "Bader": 0.35}, "dipole_moment_D": 4.6, "highest_filled_level_eV": -6.34, "orbital_gap_eV": 5.85, "zero_point_energy_kJ_per_mol": 364.9, "entropy_at_298_K_J_per_mol_K": 507, "strongest_harmonic_infrared_bands_[cm⁻¹,km/mol]": [[491, 89], [959, 40], [968, 154], [2097, 2245], [2160, 316]], "atoms_Å": "Ni 0.000 0.000 0.000; C -0.929 1.204 -0.925; O -1.543 1.975 -1.495; C 1.603 0.594 0.496; O 2.620 0.971 0.844; C 0.068 -1.588 -0.801; O 0.096 -2.615 -1.293; C -2.797 -1.009 1.686; P -1.121 -0.318 1.864; C -0.364 -1.457 3.069; C -1.425 1.164 2.879; H -2.737 -1.975 1.182; H -3.397 -0.342 1.066; H -3.284 -1.137 2.655; H -0.234 -2.436 2.606; H 0.621 -1.083 3.349; H -0.980 -1.560 3.965; H -0.471 1.616 3.152; H -1.983 0.922 3.786; H -1.988 1.892 2.293"}}, {"species": "Ni(CO)3", "name": "tricarbonylnickel", "formula": "C3NiO3", "spin": "singlet", "starts_relaxed": {"by the learned potential": 16, "by DFT, until clearly higher": 3}, "in_PBE0-D3(BJ)": {"bonds_to_the_centre": [{"ligand": "CO", "count": 3, "distances_Å": {"Ni–C": 1.783}, "bond_order": 0.69, "relaxed_force_constant_N_per_m": 247, "ligand's_intrinsic_charge_e": -0.16}], "angles_degrees": {"C–Ni–C": [120]}, "centre's_charge_e": {"intrinsic": 0.48, "Bader": 0.46}, "dipole_moment_D": 0.0, "highest_filled_level_eV": -7.44, "orbital_gap_eV": 4.66, "zero_point_energy_kJ_per_mol": 62.2, "entropy_at_298_K_J_per_mol_K": 357, "strongest_harmonic_infrared_bands_[cm⁻¹,km/mol]": [[485, 182], [516, 21], [2128, 2682]], "atoms_Å": "Ni 0.000 0.000 0.000; C 0.819 -1.039 -1.196; O 1.339 -1.700 -1.957; C 0.043 1.773 -0.182; O 0.070 2.902 -0.297; C -0.860 -0.735 1.378; O -1.407 -1.203 2.255"}}, {"species": "PMe3", "name": "trimethylphosphine", "formula": "C3H9P", "smiles": "CP(C)C", "spin": "singlet"}], "notes_on_the_results": {"doubts": ["ωB97M-V's reaction energy is 27 kJ/mol below CCSD(T)'s 159 (both electronic), so the main value is unsure.", "The DFT code warned of Ni(CO)3(PMe3) in CCSD(T) (failed full ci check), so that method's value is less sure."]}, "run_times": ["search over shapes, conformers and spins, with the learned potential OrbMol-v2, 3 runs (7 to 20 atoms): 17 to 144 s each on 4 vCPUs (AMD EPYC).", "PBE0-D3(BJ) relaxations and vibrations, in the DFT code (20 atoms): 655 s on 8 vCPUs (AMD EPYC).", "single points in four functionals, with PBE0's charges and bond orders, in the DFT code, 2 runs (20 atoms): 158 to 307 s each on 8 vCPUs (AMD EPYC, Intel Xeon).", "PBE0-D3(BJ) relaxations and vibrations, in the DFT code, 2 runs (7 to 13 atoms): 23 to 258 s each on 4 vCPUs (AMD EPYC).", "single points in four functionals, with PBE0's charges and bond orders, in the DFT code, 4 runs (7 to 13 atoms): 56 to 88 s each on 4 vCPUs (AMD EPYC, Intel Xeon).", "CCSD(T) in a triple-zeta basis, and MP2 in a quadruple-zeta one, in the DFT code (20 atoms): 30 s on one H200.", "CCSD(T) in a triple-zeta basis, and MP2 in a quadruple-zeta one, in the DFT code (7 atoms): 88 s on 8 vCPUs (AMD EPYC).", "CCSD(T) in a triple-zeta basis, and MP2 in a quadruple-zeta one, in the DFT code (13 atoms): 18 s on 16 vCPUs (AMD EPYC).", "PBE0-D3(BJ) single points of the two unrelaxed fragments, in the DFT code (7 atoms): 8 s on 8 vCPUs (AMD EPYC).", "ωB97M-V relaxation and vibrations, in the DFT code (20 atoms): 483 s on 16 vCPUs (Intel Xeon).", "ωB97M-V relaxation and vibrations, in the DFT code, 2 runs (7 to 13 atoms): 211 to 781 s each on 8 vCPUs (Intel Xeon)."]}